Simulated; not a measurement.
{"formula": "Zr2Rh5Ge", "space_group": "Pbam", "property": "electric field gradients and quadrupole couplings", "method": {"name": "r²SCAN", "program": "dft", "known_error": "In our tests on 74 crystals, 83 quadrupole couplings of various elements lay typically 10% from the measured ones, and within 25% four times in five, though small ones can be far off."}, "notes": ["The gradients are for atoms at rest. Vzz is the tensor's principal value of largest size. A coupling is the size of eQVzz/h, for the isotope's tabulated quadrupole moment Q (Stone, IAEA, INDC(NDS)-0833, 2021). A site's number counts its element's sites in the structure's order."], "caution": "Some of these results are doubtful; see the notes after them.", "values": {"sites": {"Zr": {"Vzz_1e21_V_per_m2": -1.85, "asymmetry": 0.8, "isotope": "91Zr", "quadrupole_coupling_size_MHz": 7.86, "highest_NQR_line_MHz": 2.15}, "Rh1": {"Vzz_1e21_V_per_m2": -6.05, "asymmetry": 0.43}, "Rh2": {"Vzz_1e21_V_per_m2": -3.67, "asymmetry": 0.61}, "Rh3": {"Vzz_1e21_V_per_m2": -6.29, "asymmetry": 0.51}, "Ge": {"Vzz_1e21_V_per_m2": 5.61, "asymmetry": 0.82, "Vzz_axis": "at 74° to its shortest bond (to Rh)", "isotope": "73Ge", "quadrupole_coupling_size_MHz": 26.6, "highest_NQR_line_MHz": 4.19}}}, "structure": {"cell": {"a": 5.556, "b": 10.906, "c": 4.028}, "sites": [["Zr", "4g", 0.1839, 0.1402, 0], ["Rh", "2b", 0, 0, 0.5], ["Rh", "4g", 0.1907, 0.3927, 0], ["Rh", "4h", 0.0626, 0.7448, 0.5], ["Ge", "2d", 0, 0.5, 0.5]], "relaxed_in": "r²SCAN", "starting_structure": "a calculated one from the Alexandria database"}, "ground_state": {"method": "r²SCAN", "program": "dft", "energy_above_hull_meV_per_atom": 0, "magnetic_order": "none"}, "notes_on_the_results": {"notes": ["By Löwdin's projections, Ge's p orbital along the axis of Vzz holds 0.95 electrons, and the two across it 1.01 each on average. These counts move charge from anions to cations, so they compare only between sites with like neighbours, and to about 0.03 electron. In our tests an imbalance of under 0.2 electron followed the gradient poorly.", "At Zr, Rh1, Rh2 and Rh3, a coarser mesh of k-points may change the gradient by up to a quarter, or by 0.04 × 10²¹ V/m² where it is small.", "Where the asymmetry is near 1, Vzz's sign and axis say little."]}, "run_times": {"this_property": ["r²SCAN single point with electric field gradients, 2 runs (16 atoms): 14 s (378 k-points) and 30 s (704 k-points) on 16 vCPUs (AMD EPYC).", "r²SCAN single point (16 atoms, 378 k-points): 23 s on 16 vCPUs (AMD EPYC).", "Together these used 18 vCPU-minutes."]}}